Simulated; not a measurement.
{"formula": "KNpH2F8", "space_group": "P-1", "property": "relaxed structure and formation energy", "method": {"name": "r²SCAN+rVV10", "program": "dft", "known_error": "On compounds of Pa to Cm in our tests, with or without rVV10, it missed over 50 measured formation enthalpies by 0.07 to 0.08 eV per atom and 147 volumes by 2.2% on average."}, "notes": ["DFT took every step of the relaxation. No distortion of lower symmetry was looked for, except any that an order of spins or orbitals brings, so the crystal may be unstable against one.", "The values with spin–orbit coupling rest on a further run, with no atom moved and the spins started along c. All the others leave it out. With Pa to Cm we haven't tested the coupling's effect on the formation energy against measurement, and it can differ much between functionals and between programs.", "The hull is built from a list of measured and predicted phases of these elements, in the same method. Most of those were relaxed by a learned potential and then loosely by DFT, which in a few left the potential's cell as it was.", "In our tests the cohesive energies of Th to Cm missed by up to 1 eV per atom.", "A label such as F1 counts that element's sites, in the structure's order.", "The formation energy is relative to bcc K, α-Np, H₂ molecules and F₂ molecules.", "Our list of phases has no other structure of this formula, so none was compared.", "A partly filled 5f shell has several states in r²SCAN, and a calculation can end in one that is up to 0.1 eV per atom above the lowest, with another gap and another ranking of the magnetic orders.", "The moments on neptunium are the spins alone, without the orbital moment, which opposes the spin and is usually as large or larger. The real moments on neptunium, and their order, may be quite different, or they may vanish.", "Neptunium has no stable isotope, so this crystal is radioactive.", "With spin–orbit coupling a gap in r²SCAN+rVV10 is usually too narrow, so it needn't be nearer the real one than the gap without.", "r²SCAN+rVV10 can choose the wrong magnetic order, or give one to a crystal that really has none."], "caution": "Some of these results are doubtful; see the notes after them.", "structure": {"cell": {"a": 4.588, "b": 4.82, "c": 8.026, "alpha": 91.04, "beta": 96.57, "gamma": 108.43}, "sites": [["K", "1a", 0, 0, 0], ["Np", "1b", 0, 0, 0.5], ["H", "2i", 0.3376, 0.5469, 0.8257], ["F", "2i", 0.1987, 0.2341, 0.3101], ["F", "2i", 0.2615, 0.2688, 0.719], ["F", "2i", 0.2774, 0.7443, 0.4934], ["F", "2i", 0.3607, 0.6978, 0.9115]], "relaxed_in": "r²SCAN+rVV10", "before_relaxation": {"source": "a calculated one from the Alexandria database", "space_group": "P-1", "cell": {"a": 4.889, "b": 5.029, "c": 8.143, "alpha": 94.35, "beta": 95.79, "gamma": 107.82}, "sites": [["K", "1a", 0, 0, 0], ["Np", "1b", 0, 0, 0.5], ["H", "2i", 0.3277, 0.5427, 0.8269], ["F", "2i", 0.202, 0.218, 0.3182], ["F", "2i", 0.2567, 0.2744, 0.7151], ["F", "2i", 0.2635, 0.7566, 0.502], ["F", "2i", 0.3544, 0.6957, 0.9152]]}}, "values": {"formation_energy_eV_per_atom": -2.9, "energy_above_hull_meV_per_atom": 29, "cohesive_energy_eV_per_atom": 4.37, "band_gap_eV": 1.35, "gap_is_direct": true, "least_direct_gap_eV": 1.35, "density_g_per_cm3": 4.28, "volume_Å3_per_atom": 13.92, "magnetic_order": "ferromagnetic", "kind_of_order_is_decided_in_this_method": false, "net_moment_μB_per_formula_unit": 2.0, "formation_energy_with_spin_orbit_eV_per_atom": -2.914, "band_gap_with_spin_orbit_eV": 1.18, "dimensions_of_bonding": 2, "is_polar": false, "nearest_neighbours_Å": {"H–F": 0.96, "Np–F": 2.04, "K–F": 2.65}, "neighbours": {"K": "10 F (8 at 2.65 to 2.83 and 2 at 3.37 Å)", "Np": "6 F (4 at 2.04 and 2 at 2.16 Å) [NpF₆ octahedron, angles 78 to 102°]", "H": "1 F at 0.96 Å, facing 1 F at 1.50 Å (F–H···F 167°)", "F1": "1 Np at 2.04 Å and 1 K at 2.65 Å", "F2": "1 H at 1.50 Å (bonded to another atom), 1 Np at 2.16 Å and 1 K at 2.82 Å", "F3": "1 Np at 2.04 Å", "F4": "1 H at 0.96 Å and 3 K (1 at 2.67, 1 at 2.83 and 1 at 3.37 Å, the nearest two 113° apart)"}, "lowest_mixture_of_other_formulas": [{"formula": "KH3F4", "space_group": "R-3c", "share_of_atoms": 0.444, "formation_energy_eV_per_atom": -2.114, "structure_is_from": "the Materials Project"}, {"formula": "NpF6", "space_group": "Pnma", "share_of_atoms": 0.278, "formation_energy_eV_per_atom": -3.305, "structure_is_from": "the Materials Project"}, {"formula": "KNp2F9", "space_group": "Pnma", "share_of_atoms": 0.238, "formation_energy_eV_per_atom": -3.917, "structure_is_from": "the Materials Project"}, {"formula": "K2NpF7", "space_group": "P2_1/c", "share_of_atoms": 0.04, "formation_energy_eV_per_atom": -3.487, "structure_is_by_analogy": true}], "energy_above_that_mixture_meV_per_atom": 29}, "notes_on_the_results": {"notes": ["The lowest orders that were compared lie within 1 meV per magnetic atom of each other, so in this method the crystal would order only below about 10 K, if at all, unless other pairs of spins couple more strongly.", "The strongest bonds, judged by their lengths, form layers, and the shortest contact between those is H–F at 1.50 Å. Between atoms other than H it is F–F at 2.45 Å.", "The magnetic order is undecided, since the lowest states are too close to rank with confidence.", "The band gap is direct, at the zone-boundary point k = (0, 0, 0.5). Both edges of the gap belong to the majority spin. r²SCAN puts the filled 5f levels of neptunium too high and the empty ones too low, so the real gap may be much wider than r²SCAN's, as it was by 1.5 to 2 eV in our tests of three dioxides. Here k is in the reciprocal axes of the conventional cell."]}, "run_times": {"relaxation_and_ground_state": ["The learned potential PET-OMat, first guess at the structure, which DFT may not use (12 atoms): 9 s on 4 vCPUs (Intel Xeon).", "r²SCAN+rVV10 single point, 34 runs (spin-polarised): from 11 s (12 atoms, 64 k-points, light settings) to 71 s (24 atoms, 32 k-points, light settings) on 16 vCPUs, summing to 20 min.", "r²SCAN+rVV10 single point, 2 runs (12 atoms, 64 k-points, light settings): 14 to 15 s each on 4 vCPUs (Intel Xeon).", "r²SCAN+rVV10 relaxation, 9 runs (spin-polarised): from 21 s (12 atoms, 40 k-points, 2 steps) to 6.2 min (12 atoms, 60 k-points, 31 steps) on 16 vCPUs, summing to 23 min.", "r²SCAN+rVV10 single point with band energies, 3 runs (12 atoms, spin-polarised): from 24 s (40 k-points, bands at 15 k-points) to 61 s (224 k-points, bands at 218 k-points) on 16 vCPUs (Intel Xeon), summing to 2.3 min.", "r²SCAN+rVV10+SOC single point with band energies, 2 runs (12 atoms, 40 k-points): 3.5 min (bands at 15 k-points) and 4.6 min (with a search for the band edges over many further k-points) on 16 vCPUs (Intel Xeon).", "Together these used 14 vCPU-hours."]}}